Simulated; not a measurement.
{"formula": "La4B4Br5", "space_group": "C2/m", "property": "surface energy and work function", "of": {"face": "(1 0 -1)", "termination": "Br, with LaBr2 at 1.28 Å beneath it as cut"}, "method": {"name": "r²SCAN+rVV10 on a slab", "program": "dft", "known_error": "In our r²SCAN tests, work functions were 0.2 eV too low on average and up to 0.7 (37 faces of 16 crystals), and five elements' mean surface energies within 21% of measurement; compounds' are untested."}, "notes": ["The surface stress is rough: in our test on one face of a metal, it went from 0.8 to 1.9 N/m with the mesh and the thickness.", "The cut isn't flat, but goes round some atoms.", "The cut breaks 9.6 La–Br (3.18 to 3.64 Å) bonds per nm², for the two new faces together.", "The slab is bare and stoichiometric. A learned potential (PET-OMat) chose its cut and starting positions, from which r²SCAN+rVV10 relaxed it, with its middle held. A reconstruction may have been missed, and no other thickness was tried."], "caution": "Some of these results are doubtful; see the notes after them.", "structure": {"cell": {"a": 18.247, "b": 4.296, "c": 19.122, "beta": 117.77}, "sites": [["La", "4i", 0.1157, 0, 0.3014], ["La", "4i", 0.1581, 0, 0.583], ["La", "4i", 0.3411, 0, 0.2248], ["La", "4i", 0.3722, 0, 0.8768], ["B", "4i", 0.1918, 0, 0.2136], ["B", "4i", 0.2734, 0, 0.3256], ["B", "8j", 0.233, 0.3154, 0.2702], ["Br", "2a", 0, 0, 0], ["Br", "2d", 0, 0.5, 0.5], ["Br", "4i", 0.0401, 0, 0.6666], ["Br", "4i", 0.22, 0, 0.9061], ["Br", "4i", 0.3332, 0, 0.5666], ["Br", "4i", 0.4955, 0, 0.1832]], "relaxed_in": "r²SCAN+rVV10", "starting_structure": "a measured one from the Crystallography Open Database", "slab": {"atoms": 52, "thickness_A": 16.0, "surface_cell": {"a": 4.3, "b": 19.33, "gamma": 90.0}}}, "values": {"surface_energy_J_per_m2": 0.26, "work_function_eV": 3.2, "tensile_surface_stress_averaged_over_directions_N_per_m": 0.1, "outer_atoms_move_out_from_slab_middle_A": {"Br": -0.22}}, "ground_state": {"method": "r²SCAN+rVV10", "program": "dft", "energy_above_hull_meV_per_atom": 0, "magnetic_order": "none"}, "notes_on_the_results": {"notes": ["The atoms of so soft a crystal can stay where the learned potential left them, with forces under the limit, so the outer atoms' moves are unsure."]}, "run_times": {"this_property": ["The learned potential PET-OMat, first guess at the structure, which DFT may not use (26 atoms): 13 s on 4 vCPUs (Intel Xeon).", "The learned potential PET-OMat, screening and relaxations of candidate slabs, 3 runs (at most 112 atoms): from 99 s (1 face) to 6.0 min (14 faces) on 16 vCPUs, summing to 10 min.", "r²SCAN+rVV10 relaxation in a fixed cell, 4 runs (52 atoms, cell with vacuum, 5 steps): from 78 s (18 k-points) to 4.0 min (27 k-points) on 16 vCPUs (Intel Xeon), summing to 8.8 min.", "r²SCAN+rVV10 single point, 7 runs: from 33 s (52 atoms, 39 k-points, cell with vacuum) to 3.8 min (52 atoms, 52 k-points, cell with vacuum) on 16 vCPUs, summing to 15 min.", "r²SCAN+rVV10 single point with band energies, 2 runs (52 atoms, 42 k-points, bands at 17 k-points, cell with vacuum): 76 to 78 s each on 16 vCPUs (AMD EPYC).", "Together these used 9.7 vCPU-hours.", "These runs were for 4 cuts of its faces together."]}}